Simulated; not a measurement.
{"formula": "LaCo2SiP", "space_group": "I4mm", "property": "electric field gradients and quadrupole couplings", "method": {"name": "r²SCAN", "program": "dft", "known_error": "In our tests on 74 crystals, none a known magnet or with a U, 83 quadrupole couplings lay typically 10% from the measured ones, but small ones can be far off, and in four salts with nearly degenerate d orbitals Fe's Mössbauer splittings were mostly 1.6 to 3 times too large."}, "notes": ["The gradients are for atoms at rest. Vzz is the tensor's principal value of largest size. A coupling is the size of eQVzz/h, for the isotope's tabulated quadrupole moment Q (Stone, IAEA, INDC(NDS)-0833, 2021).", "The gradients are those of the magnetic state, whose order, uneven filling of the orbitals or slight distortion can give a site a gradient or an asymmetry that the structure's symmetry forbids. Where it makes a site's atoms differ, the largest is given. An NQR line leaves out the hyperfine field of that order, which would split it.", "The remaining notes are on the crystal's structure and ground state.", "r²SCAN puts the magnetic metals Cr, Fe and Co too low in energy beside many of their compounds, so one that has been made can seem unstable, most of all where that element is among its competing phases.", "r²SCAN can give a metal moments that are too large, or that the real one lacks, and can choose the wrong order."], "caution": "Some of these results are doubtful; see the notes after them.", "values": {"sites": {"La": {"Vzz_1e21_V_per_m2": -4.78, "asymmetry": 0.0, "isotope": "139La", "quadrupole_coupling_size_MHz": 23.8, "highest_NQR_line_MHz": 5.1}, "Co": {"Vzz_1e21_V_per_m2": -2.78, "asymmetry": 0.11, "Vzz_axis": "along c", "isotope": "59Co", "quadrupole_coupling_size_MHz": 28.2, "highest_NQR_line_MHz": 6.04}, "Si": {"Vzz_1e21_V_per_m2": 4.61, "asymmetry": 0.0}, "P": {"Vzz_1e21_V_per_m2": 5.07, "asymmetry": 0.0}}}, "structure": {"cell": {"a": 3.996, "c": 9.885}, "sites": [["La", "2a", 0, 0, 0], ["Co", "4b", 0, 0.5, 0.2448], ["Si", "2a", 0, 0, 0.3555], ["P", "2a", 0, 0, 0.6404]], "relaxed_in": "r²SCAN", "starting_structure": "a calculated one from the Open Quantum Materials Database"}, "ground_state": {"method": "r²SCAN", "program": "dft", "energy_above_hull_meV_per_atom": 83, "magnetic_order": "ferromagnetic"}, "notes_on_the_results": {"notes": ["By Löwdin's projections, Co's d orbitals hold 7.97 electrons, and dxy + dx²−y² − (dxz + dyz)/2 − dz² is −0.17, with z along the axis of Vzz. These counts move charge from anions to cations, so they compare only between sites with like neighbours, and to about 0.03 electron. A positive imbalance makes Vzz more positive, but uneven p orbitals, which aren't counted, often outweigh it.", "At La, Si and P, a coarser mesh of k-points may change the gradient by up to a quarter, or by 0.04 × 10²¹ V/m² where it is small."]}, "run_times": {"this_property": ["r²SCAN single point with electric field gradients (5 atoms, 5,400 k-points, spin-polarised): 55 s on 16 vCPUs (AMD EPYC).", "r²SCAN single point with electric field gradients (5 atoms, 2,304 k-points, spin-polarised): 88 s on 4 vCPUs (AMD EPYC).", "r²SCAN single point (5 atoms, 1,200 k-points, spin-polarised): 83 s on 4 vCPUs (Intel Xeon).", "Together these used 26 vCPU-minutes."]}}